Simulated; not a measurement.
{"formula": "C2H10K4N2OPbSe4", "space_group": "P-1", "property": "band gap", "method": {"name": "HSE06, without phonons or spin–orbit coupling, but for the values that name the coupling", "program": "dft", "known_error": "In our tests on 150 semiconductors to which it gave 1 to 4 eV, HSE06 missed the measured gap by 0.3 eV on average, and was up to about 1 eV too narrow in ionic ones."}, "notes": ["The change that spin–orbit coupling makes to the gap is from HSE06 made self-consistent with it."], "values": {"band_gap_eV": 2.23, "gap_type": "direct", "valence_top_at": "Γ", "conduction_bottom_at": "Γ", "least_direct_gap_eV": 2.23, "band_gap_with_spin_orbit_eV": 2.19, "least_direct_gap_with_spin_orbit_eV": 2.19}, "structure": {"cell": {"a": 7.989, "b": 8.163, "c": 12.644, "alpha": 92.79, "beta": 102.42, "gamma": 92.9}, "sites": [["K", "2i", 0.0147, 0.2527, 0.066], ["K", "2i", 0.2726, 0.5857, 0.5553], ["K", "2i", 0.2793, 0.3861, 0.8109], ["K", "2i", 0.3475, 0.1285, 0.3542], ["Pb", "2i", 0.2273, 0.6562, 0.2384], ["C", "2i", 0.0451, 0.9195, 0.501], ["C", "2i", 0.4143, 0.0277, 0.9707], ["O", "2i", 0.459, 0.6936, 0.7629], ["N", "2i", 0.1796, 0.9032, 0.598], ["N", "2i", 0.3943, 0.999, 0.8531], ["H", "2i", 0.051, 0.184, 0.5059], ["H", "2i", 0.099, 0.9053, 0.4285], ["H", "2i", 0.1248, 0.9054, 0.6637], ["H", "2i", 0.2644, 1.004, 0.6097], ["H", "2i", 0.2736, 0.0272, 0.8156], ["H", "2i", 0.3115, 0.9561, 0.996], ["H", "2i", 0.405, 0.1575, 0.9957], ["H", "2i", 0.4278, 0.7949, 0.7995], ["H", "2i", 0.4776, 0.0773, 0.8261], ["H", "2i", 0.4637, 0.3602, 0.1799], ["Se", "2i", 0.0382, 0.9061, 0.185], ["Se", "2i", 0.0577, 0.4241, 0.3154], ["Se", "2i", 0.3171, 0.5486, 0.0611], ["Se", "2i", 0.4907, 0.2463, 0.6169]], "relaxed_in": "r²SCAN+rVV10", "starting_structure": "a measured one from the Crystallography Open Database"}, "ground_state": {"method": "r²SCAN+rVV10", "program": "dft", "energy_above_hull_meV_per_atom": 41, "band_gap_eV": 1.63, "band_gap_with_spin_orbit_eV": 1.63, "magnetic_order": "none"}, "run_times": {"this_property": ["HSE06 single point with band energies, 2 runs (48 atoms): 25 s (6 k-points, bands at 1 k-point) and 35 s (12 k-points, bands at 6 k-points) on 32 vCPUs (AMD EPYC).", "HSE06+SOC single point with band energies (48 atoms, 6 k-points, bands at 1 k-point): 1.8 min on 32 vCPUs (AMD EPYC).", "Together these used 90 vCPU-minutes."]}}